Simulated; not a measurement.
{"formula": "Sc3ZrRu4", "space_group": "R-3m", "property": "relaxed structure and formation energy", "method": {"name": "r²SCAN", "program": "our DFT code", "known_error": "On alloys and other crystals with few anions or none in our tests, it missed measured formation enthalpies by 0.05 eV per atom and volumes by 1.5% on average. Its competing phases and elements may have used any of our builds. Put on one zero, their energies agreed within 0.13 meV per atom in nine of ten, but about one magnetic run in fifty ended in another state."}, "notes": ["A learned potential took the relaxation's first steps, and DFT finished it. No distortion of lower symmetry was looked for, except any that an order of spins or orbitals brings, so the crystal may be unstable against one.", "The hull is built from a list of measured and predicted phases of these elements, in the same method. Most of those were relaxed by a learned potential and then loosely by DFT, which in a few left the potential's cell as it was.", "In our tests the cohesive energies of 22 transition metals missed by 0.4 eV per atom on average, and a compound carries its elements' errors in proportion.", "The states at the Fermi level are averaged over about 0.1 eV.", "A label such as Sc1 counts that element's sites, in the structure's order.", "The formation energy is relative to hcp Sc (ferromagnetic in r²SCAN, unlike the real metal; the moments lower that metal by about 40 meV per Sc atom), ω-Zr (lower in r²SCAN than its usual form) and hcp Ru.", "Our list of phases has no other structure of this formula, so none was compared."], "values": {"formation_energy_eV_per_atom": -0.64, "energy_above_hull_meV_per_atom": 0, "cohesive_energy_eV_per_atom": 6.01, "band_gap_eV": 0.0, "states_at_fermi_level_per_eV_per_atom": 0.59, "unenhanced_sommerfeld_coefficient_mJ_per_K2_per_mol_of_atoms": 1.39, "density_g_per_cm3": 7.93, "volume_Å3_per_atom": 16.51, "magnetic_order": "none", "dimensions_of_bonding": 3, "is_polar": false, "nearest_neighbours_Å": {"Zr–Ru": 2.75, "Sc–Ru": 2.76}, "neighbours": {"Sc1": "8 Ru at 2.79 Å and 6 Sc at 3.18 Å", "Sc2": "8 Ru (4 at 2.76, 1 at 2.79 and 3 at 2.80 Å), 3 Sc at 3.18 Å and 3 Zr at 3.23 Å", "Zr": "8 Ru (2 at 2.75 and 6 at 2.77 Å) and 6 Sc at 3.23 Å", "Ru1": "3 Zr at 2.77 Å, 5 Sc (2 at 2.79 and 3 at 2.80 Å) and 6 Ru (3 at 3.19 and 3 at 3.21 Å)", "Ru2": "1 Zr at 2.75 Å, 7 Sc (4 at 2.76 and 3 at 2.79 Å) and 6 Ru (3 at 3.21 and 3 at 3.23 Å)"}, "lowest_mixture_of_other_formulas": [{"formula": "Sc2ZrRu3", "space_group": "P-3m1", "share_of_atoms": 0.5, "formation_energy_eV_per_atom": -0.662, "structure_is_by_analogy": true}, {"formula": "Sc5ZrRu6", "space_group": "Immm", "share_of_atoms": 0.5, "formation_energy_eV_per_atom": -0.614, "structure_is_from": "Alexandria"}], "energy_above_that_mixture_meV_per_atom": -2}, "structure": {"cell": {"a": 4.54, "c": 22.196}, "sites": [["Sc", "3a", 0, 0, 0], ["Sc", "6c", 0, 0, 0.2518], ["Zr", "3b", 0, 0, 0.5], ["Ru", "6c", 0, 0, 0.1259], ["Ru", "6c", 0, 0, 0.376]], "relaxed_in": "r²SCAN", "before_relaxation": {"source": "a calculated one from the Alexandria database", "space_group": "R-3m", "cell": {"a": 4.57, "c": 22.298}, "sites": [["Sc", "3a", 0, 0, 0], ["Sc", "6c", 0, 0, 0.2518], ["Zr", "3b", 0, 0, 0.5], ["Ru", "6c", 0, 0, 0.1259], ["Ru", "6c", 0, 0, 0.3758]]}}, "repeats": [{"of": "relaxation and ground state", "report": ["VASP relaxed Sc₃ZrRu₄ again in r²SCAN, from our DFT code's structure but with its own starting spins, with VASP's own PAW files and energies of the elements. Our DFT code's values are in brackets.", "It has space group R-3m, with a = 4.541 Å (4.540 Å), c = 22.187 Å (22.196 Å), and no atom shifted by more than 0.003 Å within the cell.", "Formation energy: −0.641 eV per atom (−0.640).", "Volume: 16.51 Å³ per atom (16.51).", "Gap: 0.00 eV (0.00)."], "run_times": {"this_calculation": ["The learned potential PET-OMat, finite-difference Hessian to precondition DFT's relaxation (8 atoms): 12 s on 4 vCPUs (AMD EPYC)."]}}], "notes_on_the_results": {"notes": ["The relaxed crystal is itself among the listed phases, one from Alexandria.", "No lower state came from starting with parallel or opposed spins."]}, "run_times": {"relaxation_and_ground_state": ["The learned potential PET-MAD, first guess at the structure, which DFT may not use (8 atoms): 8 s on 4 vCPUs (AMD EPYC).", "Our DFT code, r²SCAN single point, 11 runs: from 7 s (8 atoms, 256 k-points, light settings) to 33 s (16 atoms, 128 k-points, spin-polarised, light settings) on 4 vCPUs (AMD EPYC), summing to 2.9 min.", "Our DFT code, r²SCAN relaxation (8 atoms, 256 k-points, 6 steps): 15 s on 4 vCPUs (AMD EPYC).", "Our DFT code, r²SCAN relaxation (8 atoms, 864 k-points, 4 steps): 10 s on 16 vCPUs (AMD EPYC).", "Our DFT code, r²SCAN single point with band energies (8 atoms, 392 k-points, bands at 180 k-points): 10 s on 16 vCPUs (AMD EPYC).", "Together these used 19 vCPU-minutes."]}}